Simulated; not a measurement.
{"formula": "MgBi2", "space_group": "Cmcm", "property": "Bader charges", "method": {"name": "r²SCAN+rVV10, with Bader's analysis of the density", "program": "our DFT code", "known_error": "In our tests on over 100 crystals, our DFT code's and VASP's mean charges of an element differed by 0.01 e in the median, and by about 0.3 e at most, in perchlorates, where our DFT code's match a calculation with all the electrons."}, "notes": ["Sites are numbered by element in the order of the structure's list, and are given only where an element's atoms differ by 0.05 e or more.", "A Bader charge is not an oxidation state: in a salt it's usually smaller, and in an alloy it also counts how the atoms share the space.", "Our own script averages the atoms' charges, and gives any maximum of the density on a bond between two like atoms of a non-metal or metalloid to those atoms.", "Electrons between the atoms, as in an electride, count as an atom's unless the density has a maximum there.", "The values leave out spin–orbit coupling."], "caution": "The crystal's structure or ground state is in some doubt; see the notes after the results.", "values": {"mean_charges_e": {"Mg": 1.5, "Bi": -0.75}, "charges_of_unlike_sites_e": {"Bi1": -1.07, "Bi2": -0.43}, "mean_basin_volumes_Å3": {"Mg": 7.7, "Bi": 38.1}}, "structure": {"cell": {"a": 3.447, "b": 17.556, "c": 5.54}, "sites": [["Mg", "4c", 0, 0.0612, 0.25], ["Bi", "4c", 0, 0.4143, 0.25], ["Bi", "4c", 0, 0.7078, 0.25]], "relaxed_in": "r²SCAN+rVV10", "starting_structure": "a calculated one from the Materials Project"}, "ground_state": {"method": "r²SCAN+rVV10", "program": "our DFT code", "energy_above_hull_meV_per_atom": 137, "magnetic_order": "none"}, "notes_on_the_results": {"notes": ["The remaining notes are on the crystal's structure and ground state.", "The crystal's relaxation moved far from the starting structure.", "Another structure of this formula, one from the Materials Project in space group C2/m, lies 26 meV per atom below the crystal."]}, "run_times": {"this_property": ["Our DFT code, r²SCAN+rVV10 single point with Bader charges (6 atoms, 560 k-points): 23 s on 4 vCPUs (AMD EPYC)."]}}